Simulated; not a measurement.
{"formula": "Ag5AuZn6", "space_group": "Immm", "property": "Bader charges", "method": {"name": "r²SCAN, with Bader's analysis of the density", "program": "our DFT code", "known_error": "In our tests on over 100 crystals, our DFT code's and VASP's mean charges of an element differed by 0.01 e in the median, and by about 0.3 e at most, in perchlorates, where our DFT code's match a calculation with all the electrons."}, "notes": ["Sites are numbered by element in the order of the structure's list, and are given only where an element's atoms differ by 0.05 e or more.", "A Bader charge is not an oxidation state: in a salt it's usually smaller, and in an alloy it also counts how the atoms share the space.", "Our own script averages the atoms' charges, and gives any maximum of the density on a bond between two like atoms of a non-metal or metalloid to those atoms.", "Electrons between the atoms, as in an electride, count as an atom's unless the density has a maximum there.", "The values leave out spin–orbit coupling."], "structure": {"cell": {"a": 4.366, "b": 6.515, "c": 13.092}, "sites": [["Ag", "2a", 0, 0, 0], ["Ag", "4i", 0, 0, 0.3275], ["Ag", "4j", 0.5, 0, 0.1648], ["Au", "2d", 0.5, 0, 0.5], ["Zn", "4h", 0, 0.2437, 0.5], ["Zn", "8l", 0, 0.2533, 0.165]], "relaxed_in": "r²SCAN", "starting_structure": "a calculated one from the Alexandria database"}, "values": {"mean_charges_e": {"Ag": -0.27, "Au": -0.82, "Zn": 0.36}, "charges_of_unlike_sites_e": {"Ag1": -0.24, "Ag2": -0.25, "Ag3": -0.31}, "mean_basin_volumes_Å3": {"Ag": 17.7, "Au": 20.8, "Zn": 12.8}}, "ground_state": {"method": "r²SCAN", "program": "our DFT code", "energy_above_hull_meV_per_atom": 14, "magnetic_order": "none"}, "notes_on_the_results": {"notes": ["The remaining notes are on the crystal's structure and ground state.", "The crystal's relaxation began in space group C2/m with 12 atoms in the primitive cell, and ended within 0.03 Å of the higher symmetry of space group Immm."]}, "run_times": {"this_property": ["Our DFT code, r²SCAN single point with Bader charges (12 atoms, 480 k-points): 18 s on 16 vCPUs (AMD EPYC)."]}}